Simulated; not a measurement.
{"formula": "BaCa2Sn", "space_group": "Cmcm", "property": "Bader charges", "method": {"name": "r²SCAN, with Bader's analysis of the density", "program": "our DFT code", "known_error": "In our tests on over 100 crystals, our DFT code's and VASP's mean charges of an element differed by 0.01 e in the median, and by about 0.3 e at most, in perchlorates, where our DFT code's match a calculation with all the electrons."}, "notes": ["A Bader charge is not an oxidation state: in a salt it's usually smaller, and in an alloy it also counts how the atoms share the space.", "Our own script averages the atoms' charges, and gives any maximum of the density on a bond between two like atoms of a non-metal or metalloid to those atoms.", "Electrons between the atoms, as in an electride, count as an atom's unless the density has a maximum there.", "The values leave out spin–orbit coupling."], "caution": "Some of these results are doubtful; see the notes after them.", "values": {"mean_charges_e": {"Ba": 0.99, "Ca": null, "Sn": -2.64}, "mean_basin_volumes_Å3": {"Ba": 38.5, "Ca": 22.1, "Sn": 65.4}, "electrons_outside_the_atoms_per_formula_unit": null}, "structure": {"cell": {"a": 5.168, "b": 13.583, "c": 9.124}, "sites": [["Ba", "4c", 0, 0.0574, 0.25], ["Ca", "8f", 0, 0.3464, 0.0539], ["Sn", "4c", 0, 0.7789, 0.25]], "relaxed_in": "r²SCAN", "starting_structure": "a calculated one from the Alexandria database"}, "ground_state": {"method": "r²SCAN", "program": "our DFT code", "energy_above_hull_meV_per_atom": 67, "magnetic_order": "none"}, "notes_on_the_results": {"notes": ["The density has maxima away from the nuclei, whose 0.57 electrons per formula unit belong to no atom.", "Some are so faint that a small change of the density could remove them. Ca has +1.11 e with them and about +0.82 without, so its charge is not settled.", "The basins leave out 8% of the cell, where the density is under 0.001 electrons per bohr³ or belongs to no atom."]}, "run_times": {"this_property": ["Our DFT code, r²SCAN single point with Bader charges (8 atoms, 300 k-points): 30 s on 4 vCPUs (AMD EPYC)."]}}